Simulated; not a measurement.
{"formula": "Ba3La3YTe8", "space_group": "R-3m", "property": "relaxed structure and formation energy", "method": {"name": "r²SCAN+rVV10", "program": "dft"}, "notes": ["A learned potential took the relaxation's first steps, and DFT finished it. No distortion of lower symmetry was looked for, except any that an order of spins or orbitals brings, so the crystal may be unstable against one.", "The values with spin–orbit coupling rest on a further run, with no atom moved. All the others leave it out.", "The hull is built from a list of measured and predicted phases of these elements, in the same method. Most of those were relaxed by a learned potential and then loosely by DFT, which in a few left the potential's cell as it was.", "In our tests the cohesive energies of 22 transition metals missed by 0.4 eV per atom on average, and a compound carries its elements' errors in proportion.", "The states at the Fermi level are averaged over about 0.1 eV.", "A label such as Te1 counts that element's sites, in the structure's order.", "The formation energy is relative to bcc Ba, double hcp La, hcp Y (ferromagnetic in r²SCAN+rVV10, unlike the real metal; the moments lower that metal by about 40 meV per Y atom) and trigonal Te.", "Our list of phases has no other structure of this formula, so none was compared."], "values": {"formation_energy_eV_per_atom": -1.902, "energy_above_hull_meV_per_atom": 41, "cohesive_energy_eV_per_atom": 4.82, "band_gap_eV": 0.0, "states_at_fermi_level_per_eV_per_atom": 0.36, "unenhanced_sommerfeld_coefficient_mJ_per_K2_per_mol_of_atoms": 0.84, "density_g_per_cm3": 5.45, "volume_Å3_per_atom": 39.4, "magnetic_order": "none", "formation_energy_with_spin_orbit_eV_per_atom": -1.896, "band_gap_with_spin_orbit_eV": 0.0, "states_at_fermi_level_with_spin_orbit_per_eV_per_atom": 0.36, "dimensions_of_bonding": 3, "is_polar": false, "nearest_neighbours_Å": {"Y–Te": 3.14, "La–Te": 3.23, "Ba–Te": 3.43}, "neighbours": {"Ba": "6 Te (2 at 3.43 and 4 at 3.44 Å) [BaTe₆ octahedron, angles 82 to 98°]", "La": "6 Te (4 at 3.23 and 2 at 3.24 Å) [LaTe₆ octahedron, angles 86 to 94°]", "Y": "6 Te at 3.14 Å [YTe₆ octahedron]", "Te1": "3 La at 3.24 Å and 3 Ba at 3.43 Å", "Te2": "1 Y at 3.14 Å, 2 La at 3.23 Å and 2 Ba at 3.44 Å"}, "lowest_mixture_of_other_formulas": [{"formula": "BaTe", "space_group": "Fm-3m", "share_of_atoms": 0.267, "formation_energy_eV_per_atom": -2.114, "structure_is_from": "the Materials Project"}, {"formula": "LaTe", "space_group": "Fm-3m", "share_of_atoms": 0.267, "formation_energy_eV_per_atom": -1.842, "structure_is_from": "the Materials Project"}, {"formula": "BaY2Te4", "space_group": "Pnma", "share_of_atoms": 0.233, "formation_energy_eV_per_atom": -1.85, "structure_is_from": "the Materials Project"}, {"formula": "BaLa2Te4", "space_group": "I-42d", "share_of_atoms": 0.233, "formation_energy_eV_per_atom": -1.958, "structure_is_by_analogy": true}], "energy_above_that_mixture_meV_per_atom": 41}, "structure": {"cell": {"a": 9.25, "c": 23.929}, "sites": [["Ba", "9d", 0.5, 0, 0.5], ["La", "9e", 0.5, 0, 0], ["Y", "3a", 0, 0, 0], ["Te", "6c", 0, 0, 0.2563], ["Te", "18h", 0.1622, 0.8378, 0.074]], "relaxed_in": "r²SCAN+rVV10", "before_relaxation": {"source": "a calculated one from the Alexandria database", "space_group": "R-3m", "cell": {"a": 9.3, "c": 24.163}, "sites": [["Ba", "9d", 0.5, 0, 0.5], ["La", "9e", 0.5, 0, 0], ["Y", "3a", 0, 0, 0], ["Te", "6c", 0, 0, 0.2569], ["Te", "18h", 0.1622, 0.8378, 0.0733]]}}, "notes_on_the_results": {"notes": ["Through its 6 Te, Ba shares edges with 4 Ba, 4 La and 2 Y, and corners with 6 La. Through its 6 Te, La shares edges with 4 Ba, 4 La and 2 Y, and corners with 6 Ba. Through its 6 Te, Y shares edges with 6 Ba and 6 La.", "No lower state came from starting with parallel or opposed spins. The first, coarse run had moments, which died in the relaxation.", "Its Fermi level lies about 0.7 eV above a gap of about 1.3 eV, with 2 electrons between them for every 15 atoms."], "on_the_method": {"known_error": "On compounds with a large volume per atom in our tests, it missed measured formation enthalpies by 0.06 eV per atom and volumes by 1.7% on average. Its competing phases and elements may have used any of our builds. Put on one zero, their energies agreed within 0.13 meV per atom in nine of ten, but about one magnetic run in fifty ended in another state."}}, "run_times": {"relaxation_and_ground_state": ["The learned potential PET-MAD, first guess at the structure, which DFT may not use (15 atoms): 13 s on 4 vCPUs (AMD EPYC).", "r²SCAN+rVV10 single point, 2 runs (15 atoms): 21 s (16 k-points, spin-polarised) and 21 s (4×4×4 k-mesh, light settings) on 4 vCPUs (AMD EPYC).", "r²SCAN+rVV10 single point, 6 runs (spin-polarised, light settings): from 10 s (15 atoms, 4×4×4 k-mesh) to 47 s (30 atoms, 32 k-points) on 16 vCPUs (AMD EPYC), summing to 2.1 min.", "r²SCAN+rVV10 relaxation, 3 runs (15 atoms): from 17 s (196 k-points, 2 steps) to 32 s (4×4×4 k-mesh, spin-polarised, 5 steps) on 16 vCPUs (AMD EPYC), summing to 79 s.", "r²SCAN+rVV10 single point with band energies (15 atoms, 108 k-points, bands at 60 k-points): 23 s on 16 vCPUs (AMD EPYC).", "r²SCAN+rVV10 single point with density of states (15 atoms, 50 k-points, 400-point k-mesh for the density of states): 17 s on 16 vCPUs (AMD EPYC).", "r²SCAN+rVV10+SOC single point with density of states (15 atoms, 50 k-points, 400-point k-mesh for the density of states): 55 s on 16 vCPUs (AMD EPYC).", "Together these used 83 vCPU-minutes."]}}